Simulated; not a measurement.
{"formula": "TlCuPaSe4", "space_group": "P2_1/m", "property": "plasma frequency and Fermi velocity", "method": {"name": "r²SCAN+rVV10", "program": "The DFT code and BoltzTraP2 26.3.1", "known_error": "In our tests on 28 metals, its plasma frequencies missed the measured ones by 13% in the median and were mostly too high, most of all in the magnets Fe and FeSn, at 1.7 and 2.6 times the measured."}, "notes": ["BoltzTraP2 interpolated the bands from 1208 irreducible k-points. The sums over the Fermi surface are at 300 K, without spin–orbit coupling. The plasma frequency is Drude's, unscreened. All electrons are taken to have one mean free path λ, which isn't calculated. Correlations that make electrons heavier are left out.", "In reality an actinide's 5f bands are much changed by spin–orbit coupling and by correlation, which are left out, so these figures are only a rough guide wherever those bands reach the Fermi level.", "The remaining notes are on the crystal's structure and ground state.", "Few compounds of Pa have been made, so a missing competing phase is likelier than usual."], "caution": "Some of these results are doubtful; see the notes after them.", "structure": {"cell": {"a": 6.917, "b": 5.788, "c": 9.124, "beta": 108.82}, "sites": [["Tl", "2e", 0.2527, 0.25, 0.4477], ["Cu", "2e", 0.7555, 0.25, 0.8239], ["Pa", "2e", 0.2312, 0.25, 0.9395], ["Se", "2e", 0.9335, 0.25, 0.0936], ["Se", "2e", 0.946, 0.25, 0.651], ["Se", "4f", 0.4772, 0.511, 0.7921]], "relaxed_in": "r²SCAN+rVV10", "starting_structure": "a calculated one from the Alexandria database"}, "values": {"plasma_frequency_eV": 2.44, "rms_fermi_velocity_1e5_m_per_s": 6.92, "resistivity_times_mean_free_path_1e-16_ohm_m2": 57.8, "lowest_plasma_frequency_eV": 0.07, "highest_plasma_frequency_eV": 4.23, "resistivity_times_mean_free_path_along_best_axis_1e-16_ohm_m2": 19.3, "resistivity_times_mean_free_path_along_worst_axis_1e-16_ohm_m2": null}, "ground_state": {"method": "r²SCAN+rVV10", "program": "dft", "energy_above_hull_meV_per_atom": 0, "magnetic_order": "none"}, "notes_on_the_results": {"notes": ["The plasma frequency is 4.23 eV along b, 0.15 at 2° from a and 0.07 at 2° from the normal to the ab plane, with a root mean square of 2.44. On their own k-mesh, these sums have 0.12 states per eV and atom at the Fermi level.", "The resistivity times λ is 19.3 × 10⁻¹⁶ Ω m² along b, 15000 at 2° from a and 59000 at 2° from the normal to the ab plane, with a harmonic mean of 57.8. A product of over 999 isn't given as a value, since it is only rough, and the k-mesh's noise can make it far too low.", "A plasma frequency under 0.2 eV may be mostly the k-mesh's noise.", "Its free electrons move almost only along one direction. Such a metal often opens a gap by a Peierls distortion, which needs a larger cell or less symmetry than the relaxation allows."]}, "run_times": {"this_property": ["r²SCAN+rVV10 single point with band energies, 7 runs (14 atoms, 144 k-points): from 40 s (bands at 176 k-points) to 95 s (bands at 1,208 k-points) on 16 vCPUs (Intel Xeon), summing to 7.3 min.", "BoltzTraP2, band interpolation and Boltzmann transport, 4 runs (14 atoms, 2 bands): from 2 s (64 irreducible k-points) to 7 s (1,208 irreducible k-points) on 4 vCPUs (AMD EPYC), summing to 14 s.", "Together these used 2.0 vCPU-hours."]}}